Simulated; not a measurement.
{"formula": "Al6C3N2", "space_group": "R-3m", "property": "point defect", "of": {"defect": "B on C's site", "site": ["C", "3a", 0, 0, 0]}, "method": {"name": "HSE06 supercell at one k-point, with the atoms held where r²SCAN left them after a search in PBEsol, and corrected for its size", "program": "VASP 6.6.1, with our DFT code for the band gap and the permittivities, and pydefect 0.10.1 for the correction", "known_error": "Only two deep acceptors' levels were checked, which were 0.06 and 0.13 eV deeper than measured; those tests had no host whose gap r²SCAN closes."}, "notes": ["A shallow level's depth isn't the hybrid's own, since the model takes its mass and permittivity from the study in r²SCAN."], "caution": "Some of these results are doubtful; see the notes after them.", "structure": {"cell": {"a": 3.257, "c": 40.257}, "sites": [["Al", "6c", 0, 0, 0.0873], ["Al", "6c", 0, 0, 0.1893], ["Al", "6c", 0, 0, 0.3087], ["C", "3a", 0, 0, 0], ["C", "6c", 0, 0, 0.1349], ["N", "6c", 0, 0, 0.2636]], "relaxed_in": "r²SCAN", "starting_structure": "a measured one from the Crystallography Open Database"}, "values": {"host_band_gap_eV": 0.41, "stable_charges": [0, -1], "transition_levels": [{"charges": "0/-1", "above_valence_band_eV": 0.16, "below_conduction_band_eV": 0.25, "kind": "shallow acceptor"}]}, "ground_state": {"method": "r²SCAN", "program": "our DFT code", "energy_above_hull_meV_per_atom": 101, "magnetic_order": "none"}, "notes_on_the_results": {"notes": ["Charges from +1 to −1 were calculated, in a supercell of 99 atoms whose images lie 9.8 Å apart. There, at one mean-value k-point, away from Γ, VASP relaxed seven defect structures with PBEsol, and then, with r²SCAN, the best at each charge that the defect held. A relaxation stops, often at its first step in the second functional, once it is predicted to gain under 4 meV more in the first or 8 meV in the second, and that gain is counted. One that runs out of steps may have up to 50 meV left. The size correction (after Kumagai and Oba) uses a static permittivity of 12.2 to 13.2 by axis, from our DFT code's perturbation theory with r²SCAN. That functional gives this crystal next to no gap, so the permittivity is a rough one, from a coarse k-mesh that avoids the points of high symmetry, and with the response to a field in HSE06. Of two sites it is on the one that is lowest at a charge of −1, by 3.37 eV in PBEsol. Its other charges were started only there, and on another site its levels may differ.", "VASP then ran HSE06 on two of the defect's structures and on the perfect cell, with the atoms held. Those are the states that were stable in r²SCAN or might become so, and the hybrid hasn't tested any other charge. The valence-band top is the perfect cell's highest level, moved by r²SCAN's step from its k-point to the true top, and the gap of 0.4 eV is HSE06's by our DFT code.", "As the Fermi level rises through the gap, the defect's charge goes from 0 to −1. (0/−1) is shallow: no deeper state of its hole was found, and a hydrogen-like model with a calculated band mass of 1.9 free-electron masses binds it by roughly 0.16 eV. No positive state was found to be stable in the gap.", "Counting from the valence-band top, the study from r²SCAN's energies, in the same gap, has (0/−1) shallow, about 0.16 eV from the valence-band top by a hydrogen-like model.", "At a charge of −1, it has 6 Al at 2.12 Å, where C had 6 Al at 2.13 Å.", "In HSE06 some of the charge is in a band at a charge of 0, so that state is left out.", "These further numbers aren't settled. A state at a charge of 0 isn't counted, since some of the charge is in a band. If it is counted, then by HSE06's own states, at 0 and −1, (0/−1) lies 0.07 eV above the valence-band top. The energy of so spread a hole depends on the cell. At its one k-point, the perfect crystal's highest filled level lies 0.12 eV below the valence-band top, and the hole gains up to 0.12 eV by exchange with itself.", "With so narrow a gap in r²SCAN the bands are far from parabolic, so the band mass is rough, and so is a shallow level's depth. Only the nearest neighbours are listed, so longer bonds may be left out.", "In r²SCAN the crystal's bands meet or nearly do, so its step to the valence-band top is rough.", "The remaining notes are on the crystal's structure and ground state.", "The ground state's bands, in r²SCAN, touch or overlap only slightly, and that functional can close a real gap."]}, "run_times": {"this_property": ["Our DFT code, r²SCAN single point (11 atoms, 100 k-points): 5 s on 4 vCPUs (AMD EPYC).", "Our DFT code, HSE06 single point (11 atoms, 128 k-points): 14 s on 16 vCPUs (AMD EPYC).", "Our DFT code, r²SCAN single point with band energies (11 atoms, 196 k-points, bands at 4 k-points): 6 s on 4 vCPUs (AMD EPYC).", "Our DFT code, r²SCAN DFPT permittivity and Born charges with their ground state (11 atoms, 100 k-points): 41 s on 16 vCPUs (AMD EPYC).", "Our DFT code, HSE06 DFPT permittivity and Born charges with their ground state (11 atoms, 100 k-points): 31 min on 16 vCPUs (AMD EPYC).", "Our DFT code, r²SCAN DFPT Γ-point phonons with their ground state (11 atoms, 100 k-points): 2.1 min on 16 vCPUs (AMD EPYC).", "pydefect, finite-size charge corrections, 7 runs: 2 to 3 s each on 4 vCPUs (AMD EPYC), summing to 16 s.", "Its runs, timed or not, include those on the perfect crystal, and the semilocal search for the defect's structures."]}}